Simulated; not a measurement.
{"formula": "La2Sn2O7", "space_group": "Fd-3m", "property": "core-level binding energy in X-ray photoemission", "of": {"line": "La 3d5/2"}, "method": {"name": "HSE06 without the valence electrons' spin–orbit coupling, with a core electron taken out of one atom in a supercell of 88 atoms, and the valence electrons relaxed (ΔSCF)", "program": "dft", "known_error": "In our tests without moments, this calculation in HSE06 put 15 measured lines of elements past Ti too low by 0.4 to 2.8 eV, so only differences between one element's crystals should be set against measurements."}, "notes": ["The hole leaves the supercell charged. The DFT code adds 0.45 eV for its periodic images, with the electrons' permittivity of 4.2 that it gives in r²SCAN.", "Counted from the valence band's top, an energy tells as much of that top as of the atom's charge, and a spectrum that is counted from the Fermi level would lie higher.", "A real line of La is often split, since a hole can change the filling of the f shell or couple to it, and this gives only one energy for it.", "The energies are the calculation's own, with no measured line to set their scale. In the supercell, the DFT code's search for a lower state of the electrons was off. Satellites, vibrations and surfaces are left out.", "The remaining notes are on the crystal's structure and ground state.", "The gap in r²SCAN is typically 20 to 30% too narrow, by our tests."], "values": {"binding_energy_from_the_valence_band_top_eV": 826.98, "counted_from": "the valence band's top"}, "structure": {"origin_choice": 2, "cell": {"a": 10.728}, "sites": [["La", "16c", 0, 0, 0], ["Sn", "16d", 0.5, 0.5, 0.5], ["O", "8a", 0.125, 0.125, 0.125], ["O", "48f", 0.4201, 0.125, 0.125]], "relaxed_in": "r²SCAN", "starting_structure": "a calculated one from the Materials Project"}, "ground_state": {"method": "r²SCAN", "program": "dft", "energy_above_hull_meV_per_atom": 0, "magnetic_order": "none"}, "notes_on_the_results": {"notes": ["The same calculation in plain r²SCAN gives 829.36 eV. Part of that difference is the core's own, and alike in all of the element's crystals."]}, "run_times": {"this_property": ["HSE06 single point (22 atoms, 16 k-points): 12 s on 16 vCPUs (AMD EPYC).", "r²SCAN DFPT permittivity and Born charges with their ground state (22 atoms, 3×3×3 k-mesh, 3×3×3 k-mesh for the density and further k-points of its own for the field's response): 14 s on 16 vCPUs (AMD EPYC).", "pydefect, image-charge correction: 2 s on 4 vCPUs (AMD EPYC).", "HSE06 ΔSCF core-level binding energy from a ground state and a spin-polarised core-hole run (88 atoms, 4 k-points): 26 min on 32 vCPUs (AMD EPYC).", "r²SCAN single point (22 atoms, 16 k-points): 5 s on 4 vCPUs (AMD EPYC).", "r²SCAN ΔSCF core-level binding energy from a ground state and a spin-polarised core-hole run (88 atoms, 4 k-points): 1.9 min on 16 vCPUs (AMD EPYC).", "Together these used 15 vCPU-hours."]}}